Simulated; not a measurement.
{"formula": "Ca3SnS4", "space_group": "P4/mmm", "property": "surface energy and band edges", "of": {"face": "(1 1 1)", "terminations": ["CaS, with CaS at 0.69 Å and CaS at 1.38 Å beneath it as cut", "SnS, with CaS at 0.70 Å beneath it as cut"]}, "method": {"name": "r²SCAN on a slab, with HSE06 for the band edges that are marked so", "program": "dft", "known_error": "We haven't tested such a face's values against measurement."}, "notes": ["The cut breaks 10.3 Ca–S (2.86 to 2.88 Å) and 4.4 Sn–S (2.86 to 2.91 Å) bonds per nm², for the two new faces together.", "The slab's two sides differ, so its energy and stress are their means, and any pair of numbers is in the order of the terminations.", "The slab is bare and stoichiometric. A learned potential (PET-OMat) chose its cut and starting positions, from which r²SCAN relaxed it, with its middle held. A reconstruction may have been missed.", "The values leave out spin–orbit coupling."], "caution": "Some of these results are doubtful; see the notes after them.", "values": {"mean_surface_energy_J_per_m2": 0.45, "ionisation_energy_eV": null, "electron_affinity_eV": null, "mean_tensile_surface_stress_averaged_over_directions_N_per_m": 0.6, "outer_atoms_move_out_from_slab_middle_A": [{"Ca": -0.21, "S": -0.04}, {"Sn": 0.09, "S": 0.06}]}, "structure": {"cell": {"a": 4.05, "c": 11.494}, "sites": [["Ca", "1a", 0, 0, 0], ["Ca", "2h", 0.5, 0.5, 0.2491], ["Sn", "1b", 0, 0, 0.5], ["S", "1c", 0.5, 0.5, 0], ["S", "1d", 0.5, 0.5, 0.5], ["S", "2g", 0, 0, 0.2468]], "relaxed_in": "r²SCAN", "starting_structure": "a calculated one from the Alexandria database", "slab": {"atoms": 48, "thickness_A": 16.7, "surface_cell": {"a": 5.73, "b": 12.19, "gamma": 76.4}}}, "ground_state": {"method": "r²SCAN", "program": "dft", "energy_above_hull_meV_per_atom": 34, "magnetic_order": "none"}, "notes_on_the_results": {"notes": ["Once relaxed, the slab seems to have an electric field inside, which tilts its levels from one face to the other. So its levels are unreliable, and aren't given as values.", "The final run leaves forces of up to 0.27 eV/Å, so the slab isn't fully relaxed.", "Another cut of this face gives 0.47 J/m².", "The remaining notes are on the crystal's structure and ground state.", "At its size, the gap in r²SCAN is typically 20 to 40% too narrow, by our tests, and can be under half the real one."]}, "run_times": {"this_property": ["The learned potential PET-OMat, first guess at the structure, which DFT may not use (8 atoms): 9 s on 4 vCPUs (Intel Xeon).", "The learned potential PET-OMat, screening and relaxations of candidate slabs, 3 runs (at most 128 atoms): from 23 s (1 face) to 4.4 min (14 faces) on 16 vCPUs, summing to 5.9 min.", "r²SCAN single point, 16 runs: from 9 s (8 atoms, 75 k-points) to 83 s (32 atoms, 6 k-points, cell with vacuum) on 4 vCPUs (Intel Xeon), summing to 7.8 min.", "r²SCAN single point, 8 runs (cell with vacuum): from 22 s (64 atoms, 3 k-points) to 66 s (96 atoms, 4 k-points) on 16 vCPUs (Intel Xeon), summing to 5.2 min.", "r²SCAN relaxation in a fixed cell, 3 runs (cell with vacuum): from 15 s (8 atoms, 16 k-points, 4 steps) to 35 s (16 atoms, 8 k-points, 5 steps) on 4 vCPUs (Intel Xeon), summing to 80 s.", "r²SCAN relaxation in a fixed cell, 7 runs (cell with vacuum): from 21 s (32 atoms, 6 k-points, 4 steps) to 94 s (96 atoms, 3 k-points, 5 steps) on 16 vCPUs (Intel Xeon), summing to 5.2 min.", "r²SCAN single point with band energies, 5 runs (cell with vacuum): from 15 s (16 atoms, 49 k-points, bands at 23 k-points) to 4.2 min (96 atoms, 4 k-points, bands at 13 k-points) on 16 vCPUs (Intel Xeon), summing to 8.0 min.", "r²SCAN single point with band energies, 2 runs (8 atoms, bands at 1 k-point): 8 s (147 k-points) and 11 s (36 k-points) on 4 vCPUs (Intel Xeon).", "HSE06 single point with band energies (8 atoms, 147 k-points, bands at 4 k-points): 26 s on 16 vCPUs (Intel Xeon).", "HSE06 single point, 5 runs (cell with vacuum): from 20 s (8 atoms, 16 k-points) to 3.8 min (64 atoms, 3 k-points) on 16 vCPUs (Intel Xeon), summing to 6.5 min.", "Together these used 9.0 vCPU-hours.", "These runs were for 5 cuts of its faces together."]}}